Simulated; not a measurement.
{"formula": "Ca5V3O12(O2)", "space_group": "P6_3/m", "property": "vacancy", "of": {"defect": "Ca vacancy", "charge": 0}, "method": {"name": "r²SCAN supercell, relaxed in a fixed cell", "program": "dft", "known_error": "In 25 pure metals the vacancy's energy was 0.3 eV from the measured one on average and up to 1.1 eV off; no alloy or metallic compound was checked, and of magnetic compounds only two oxides, whose O vacancies were 0.3 and 0.9 eV too high."}, "notes": ["An element's sites are numbered in the order in which the structure lists them.", "The remaining notes are on the crystal's structure and ground state.", "r²SCAN can give a metal moments that are too large, or that the real one lacks, and can choose the wrong order."], "caution": "Some of these results are doubtful; see the notes after them.", "structure": {"cell": {"a": 9.866, "c": 6.912}, "sites": [["Ca", "4f", "1/3", "2/3", 0.0026], ["Ca", "6h", 0.2527, 0.0149, 0.25], ["V", "6h", 0.4058, 0.3754, 0.25], ["O", "4e", 0, 0, 0.095], ["O", "6h", 0.1651, 0.6635, 0.25], ["O", "6h", 0.5287, 0.1366, 0.25], ["O", "12i", 0.0883, 0.3421, 0.5548]], "relaxed_in": "r²SCAN", "starting_structure": "a guess, made by putting other elements into another crystal's structure, and relaxing or resizing it with learned potentials"}, "values": {"formation_energy_with_its_atom_put_in_its_element_eV": null, "element_as": null, "change_of_net_moment_muB": null}, "ground_state": {"method": "r²SCAN", "program": "dft", "energy_above_hull_meV_per_atom": 0, "magnetic_order": "ferromagnetic", "kind_of_order_is_decided_in_this_method": false}, "notes_on_the_results": {"notes": ["Those differ slightly, which adds to the error of any difference between the runs, and can by itself fail a check.", "Its energy isn't settled. The crystal itself has a lower form, into which the defect lets it relax. With the atom put back, the supercell of 88 atoms relaxes to 4 meV per atom under the crystal, or 0.34 eV in all. There O has moved furthest, by 0.96 Å, and to within 0.1 Å the space group is P-1. In a metal, so small a gain may come from the sampling of k-points. In a supercell of 88 atoms that repeats every 9.9 Å, the calculation gave 8.88 eV for the vacancy on Ca2, against fcc Ca (space group Fm-3m). The vacancy is set against the supercell relaxed without it, which lies 0.34 eV under the undistorted crystal. The cell's net moment changed by −1.74 μB. A lone vacancy's energy in this crystal may be very different, so nothing here counts as a value. A learned potential (PET-OMat) gave DFT its first guess.", "The remaining notes are on the crystal's structure and ground state.", "The magnetic order is undecided, since the lowest states are too close to rank with confidence.", "The crystal's O₂ or O₃ groups have unpaired electrons, which r²SCAN spreads into a band. The superoxides of K, Rb and Cs are really insulators (Kováčik et al., 2012, arXiv:1206.1423), and this crystal may well be one too."]}, "run_times": {"this_property": ["The learned potential PET-OMat, relaxations of a supercell with a vacancy (87 atoms, 2 defect positions): 5.5 min on 16 vCPUs (AMD EPYC).", "r²SCAN relaxation in a fixed cell (87 atoms, 18 k-points, spin-polarised, 32 steps): 2.7 h on 16 vCPUs (AMD EPYC).", "r²SCAN relaxation in a fixed cell, 5 runs (18 k-points, spin-polarised): from 1.8 min (87 atoms, 7 steps) to 8.6 min (88 atoms, 13 steps) on 16 vCPUs (AMD EPYC), summing to 21 min.", "r²SCAN single point, 5 runs (spin-polarised): from 18 s (44 atoms, 36 k-points) to 3.4 min (87 atoms, 18 k-points) on 16 vCPUs (AMD EPYC), summing to 9.2 min.", "r²SCAN single point, 2 runs (180 k-points, spin-polarised): 9.8 min (88 atoms) and 12 min (87 atoms) on 32 vCPUs (AMD EPYC).", "Together these used 65 vCPU-hours.", "Its runs, timed or not, include those on the perfect crystal, but not any shared ones behind its element's energy."]}}